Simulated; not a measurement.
{"step": "Sc(CH3)I2* → ScI2* + CH3*", "face": "Al₃Sc(111)", "about": "Part of a network of reactions for the thermal atomic layer deposition of Al3Sc on itself. The slab was cut from the crystal at rev-vdW-DF2's lattice (a = 4.094 Å), and is 7.3 Å thick, with its lowest 50% of atoms held and Al and Sc outermost. In rev-vdW-DF2 it had the lowest surface energy of 9 endings of 5 low-index faces that aren't polar, each in its smallest cell, at chemical potentials midway between those of the film's equilibria with its two neighbouring solids. In rev-vdW-DF2's tests of this slab with Cl, CO and an adatom, a finer k-mesh than the energies' moved an energy of adsorption by up to 0.03 eV (2.3%), a wider cell (where the site was the same) by 0.04 eV (2.8%), and more held layers by 0.11 eV (7.6%), where the percentages are of those energies' mean size.", "method": "Plane-wave PAW DFT in our DFT code. rev-vdW-DF2 made the structures and vibrations, from starts that learned potentials proposed, and r²SCAN+rVV10, optB88-vdW and RPBE are single points on those structures. optB88-vdW is close kin to rev-vdW-DF2, so their agreement shows little, and RPBE has no dispersion, so it binds large fragments too weakly. A star marks what is adsorbed. Each fragment is alone in its cell on a clean face, where a film that grows is crowded and rough. Energies are electronic, with no zero-point energy unless they say so. The slab is Al48Sc16, with its lowest 32 atoms held, in a cell of 1.16 nm² by 22.5 Å, with a dipole correction. Its k-mesh is 2×2 shifted for structures and 3×3 shifted for energies, which are extrapolated from a Gaussian smearing of 0.2 eV. Each energy had a search for lower electronic states. rev-vdW-DF2's also tested for a magnet, and the other methods have spin only where it found one. Wavenumbers are with the slab held still, so by the reduced mass the stretch of a bond to one of its atoms is too low, by up to about half where that atom is much the lighter. Reactants and products are each at their lowest found, and apart, from runs that aren't among those timed here. Atoms count as bonded within 1.22 times the sum of their covalent radii plus 0.1 Å, and hollows of different stacking aren't told apart.", "search": "The learned potential PET-MAD began 18 scans and 40 guesses with the bonds half made, and refined the lowest, which it also tried at 24 other places. Another learned potential climbed from 32 copies of the lowest tops. DFT tried 2 of the lowest paths, and a lower one may exist. Moves between sites and conformers are taken to be faster than the step. One calculator jumped between all these structures, which is the likely cause of any warning on its trajectory's energy.", "known_errors": ["Against 15 barriers of small molecules on Ru, Rh, Ir and NiAl, derived from measurements (three are those of functionals that match molecular beams, one of them RPBE), the mean absolute error was 0.41 eV (46% of the mean size) in rev-vdW-DF2, 0.50 (55%) in r²SCAN+rVV10, 0.35 (39%) in optB88-vdW and 0.16 (18%) in RPBE. On average rev-vdW-DF2 put the 7 from the gas 0.56 eV (77%) too low, the 5 splittings on the surface 0.29 eV (31%) too low and the 3 recombinations 0.28 eV (22%) too high. In rev-vdW-DF2, 29 differences between them of over 0.2 eV (0.87 on average) were 58% off, and 86% had the right sign. So rev-vdW-DF2 missed our pass mark (0.2 eV and 25%, with differences under 50% off and 85% right in sign). RPBE met it. Trends between faces are barely tested. No measured case had a halogen, a precursor or a large ligand, or was on Mo or a silicide.", "In all 26 whole reactions that were checked against tabulated enthalpies (of metal halides, carbonyls and RuO₄), all four methods put the way from the gaseous precursor to the film too far uphill, by a mean 1.6 to 1.9 eV a molecule (47% to 57% of the mean size). Their spread doesn't show this error, and how it's shared among the steps is unknown.", "A random 162 steps were searched again on PET-MAD alone, about three times as hard and from another seed. In rev-vdW-DF2 its top was over 0.1 eV lower (about 14% of a typical barrier) in 24, and that much higher in 11. Only 10 of the lower ones were converged saddles that lead to the products, and those were at most 0.5 eV lower.", "As a test of the program alone, VASP made r²SCAN+rVV10 single points on the same structures for 1099 steps of smaller fragments without spin. Its barriers differed from our DFT code's by a mean 0.004 eV (0.6% of their mean size), and by at most 0.03."], "outcome": "The top is a saddle that was converged on DFT's forces, with a negative curvature along its mode. DFT relaxations from its two sides gave the structures before and after it. Those could stop at 0.05 eV/Å, so either may be a shelf and no true minimum.", "top_above_the_reactants_eV": {"rev-vdW-DF2": 0.59, "r²SCAN+rVV10": 0.63, "optB88-vdW": 0.62, "RPBE": 0.62, "range": "0.04 eV, 7% of their mean size (0.04 eV without RPBE)"}, "reaction_energy_eV": {"rev-vdW-DF2": 0.19, "r²SCAN+rVV10": 0.16, "optB88-vdW": 0.22, "RPBE": 0.15, "range": "0.07 eV, 39% of their mean size (0.06 eV without RPBE)", "signs": "agree"}, "rates": {"about": "By transition-state theory, at kT/h over the highest in free energy of the top and the two sides, with no tunnelling, diffusion or count of equivalent paths. Where two fragments meet, a constant is per site, and is to be multiplied by both coverages. The adsorbate's atoms vibrate harmonically on a rigid slab, with imaginary modes and those under 50 cm⁻¹ raised to that, which understates the entropy of what is loosely bound.", "°C": [200, 300, 400], "forward": {"rev-vdW-DF2_zero_point_change_to_the_top_eV": -0.02, "rev-vdW-DF2_prefactor_over_the_top_at_300_°C_per_s": "4.8e+12", "log10_rate_constant_per_s": {"rev-vdW-DF2": [6.6, 7.7, 8.5], "r²SCAN+rVV10": [6.2, 7.3, 8.1], "optB88-vdW": [6.3, 7.4, 8.2], "RPBE": [6.3, 7.5, 8.3], "range": [0.4, 0.4, 0.4], "range_without_RPBE": [0.4, 0.4, 0.4]}}, "backward": {"rev-vdW-DF2_zero_point_change_to_the_top_eV": -0.06, "rev-vdW-DF2_prefactor_over_the_top_at_300_°C_per_s": "6.7e+12", "log10_rate_constant_per_s": {"rev-vdW-DF2": [9.2, 9.8, 10.3], "r²SCAN+rVV10": [8.4, 9.2, 9.8], "optB88-vdW": [9.2, 9.9, 10.3], "RPBE": [8.4, 9.2, 9.8], "range": [0.8, 0.7, 0.5], "range_without_RPBE": [0.8, 0.7, 0.5]}}}, "in_rev-vdW-DF2": {"apart": {"Sc(CH3)I2*": "Sc to 3 Al and 1 Sc; C to 1 Sc; I to 1 Sc (×2)", "ScI2*": "Sc to 3 Al; I to 1 Sc (×2)", "CH3*": "C to 1 Al and 1 Sc; H to 1 Sc"}, "along_the_path": {"before": {"eV_against_the_top_on_the_structures_mesh": -0.55, "parting_Sc1–C2_Å": 2.24, "bonded": "Sc to 3 Al and 1 Sc; C to 1 Sc; I to 1 Sc (×2)"}, "top": {"eV_against_the_top_on_the_structures_mesh": 0.0, "parting_Sc1–C2_Å": 2.71, "bonded": "Sc to 3 Al; C to 1 Sc; I to 1 Sc (×2)"}, "after": {"eV_against_the_top_on_the_structures_mesh": -0.38, "parting_Sc1–C2_Å": 4.03, "bonded": "Sc to 3 Al; C to 1 Al and 1 Sc; H to 1 Sc; I to 1 Sc (×2)"}}, "at_the_top": {"bonds_to_the_slab_Å": {"Sc1–Al(s)": [2.81, 2.85, 2.86], "C2–Sc(s)": [2.41], "I6–Sc(s)": [3.01], "I7–Sc(s)": [3.05]}, "own_bonds_Å": {"Sc1–C2": 2.71, "C2–H3": 1.11, "C2–H4": 1.13, "C2–H5": 1.1, "Sc1–I6": 2.83, "Sc1–I7": 2.83}, "bader_charge_e": -0.53, "bader_charges_e": {"Sc1": 1.4, "C2": -0.57, "H3": -0.04, "H4": -0.09, "H5": 0.04, "I6": -0.63, "I7": -0.64}, "work_function_eV": {"clean": 4.43, "with_it": 4.34}, "d_band_centre_of_the_bonded_atoms_when_clean_eV": 1.95, "largest_move_of_a_slab_atom_Å": 0.35, "wavenumbers_cm-1": "145i 22 28 47 61 69 77 142 160 214 230 278 305 392 461 1046 1381 1426 2668 2852 2967", "structure_Å": "Sc1 0.00 0.00 2.03; C2 2.69 0.33 1.98; H3 2.24 -0.63 2.33; H4 2.05 1.20 2.32; H5 3.60 0.43 2.59; I6 -0.10 -2.67 2.96; I7 -2.17 1.56 2.96; Al(s) -0.09 1.77 -0.21; Al(s) 1.27 -0.80 -0.34; Al(s) -1.59 -0.76 -0.21; Sc(s) 2.75 1.66 -0.03; Sc(s) -0.13 -3.23 0.00; Sc(s) -2.96 1.73 0.02"}}, "run_times": ["a search for a fragment's poses with the learned potential PET-MAD (71 atoms): 546 s on 16 vCPUs (AMD EPYC).", "a search for a step's saddles with the learned potential PET-MAD (71 atoms): 1,026 s on 16 vCPUs (AMD EPYC).", "rev-vdW-DF2 search for a saddle and its ends in our DFT code, with the learned potential PET-MAD choosing the steps (71 atoms): 612 s on 16 vCPUs (AMD EPYC).", "rev-vdW-DF2 relaxation of a slab in our DFT code (64 atoms): 17 s on 16 vCPUs (AMD EPYC).", "rev-vdW-DF2 single point on a slab in our DFT code, with a search for lower electronic states, 3 runs (64 to 71 atoms): 12 to 231 s each on 16 vCPUs (AMD EPYC).", "r²SCAN+rVV10 single point on a slab in our DFT code, with a search for lower electronic states, 2 runs (64 to 71 atoms): 69 to 121 s each on 16 vCPUs (AMD EPYC).", "optB88-vdW single point on a slab in our DFT code, with a search for lower electronic states, 2 runs (64 to 71 atoms): 29 to 38 s each on 16 vCPUs (AMD EPYC).", "RPBE single point on a slab in our DFT code, with a search for lower electronic states, 2 runs (64 to 71 atoms): 25 to 29 s each on 16 vCPUs (AMD EPYC).", "searches for saddles and their ends with a learned potential, and not DFT (71 atoms): 15 s on one shared H100.", "rev-vdW-DF2 force constants of an adsorbate by finite differences in our DFT code, 2 runs (71 atoms): 232 to 371 s each on 16 vCPUs (AMD EPYC)."]}